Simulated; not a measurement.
{"formula": "ZnGeF6", "space_group": "P-31c", "property": "orbital make-up of the electronic states", "method": {"name": "r²SCAN, with Löwdin's projections of the states", "program": "our DFT code", "known_error": "In our tests on 61 crystals, our DFT code and VASP agreed within 0.05 eV on a centre and 1 point on a share nine times in ten, but another choice of orbitals often changes a share by 10 to 60% of itself, and typically moves a centre by 0.1 eV, or by 0.3 for an early metal's d and 0.7 for a metal's p."}, "notes": ["Our DFT code projects the states on free atoms' orbitals, made orthogonal by Löwdin's method, and our own script averages over energy, so counts and shares are approximate.", "A shell's centre is the mean energy of the middle 80% of its filled states, over all its element's atoms, and its marks are the means around their 10% and 90% points. Its count includes its share of the bonds, so a formally empty shell has one too.", "What a shell has below the lowest energy that is counted, as in the 2s bands of N, O and F, is left out, so its count can be short.", "In our tests against measurement (in arXiv:1505.05245 and arXiv:2007.11150), r²SCAN put the d states of Zn and Cd 1.6 to 3.2 eV too high.", "Energies are from the valence-band top, and states are counted down to −12 eV, or −17 for Zn 3d and Ge 4s. A shell may have gaps between its marks, so its centre is a mean and needn't be a level. Weight in a distant band can pull a mark far out, and the centre too.", "The shares of the highest filled and the lowest empty state are means over any states that are degenerate with them. Those within 0.3 eV can differ, since a flatter band nearby can outweigh that state.", "The remaining notes are on the crystal's structure and ground state.", "The gap of a halide in r²SCAN is typically 25 to 35% too narrow, by our tests."], "caution": "Some of these results are doubtful; see the notes after them.", "structure": {"cell": {"a": 4.846, "c": 9.027}, "sites": [["Zn", "2c", "1/3", "2/3", 0.25], ["Ge", "2b", 0, 0, 0], ["F", "12i", 0.0189, 0.3124, 0.1157]], "relaxed_in": "r²SCAN", "starting_structure": "a calculated one from the Alexandria database"}, "values": {"filled_shells": {"Zn 3d": {"electrons_per_atom": 10.0, "centre_eV": -2.17, "lower_mark_eV": -3.8, "upper_mark_eV": -0.3}, "Ge 4s": {"electrons_per_atom": 0.5, "centre_eV": -7.17, "lower_mark_eV": -7.3, "upper_mark_eV": -5.6}, "Ge 4p": {"electrons_per_atom": 0.7, "centre_eV": -4.18, "lower_mark_eV": -5.0, "upper_mark_eV": -1.9}, "F 2p": {"electrons_per_atom": 5.6, "centre_eV": -2.05, "lower_mark_eV": -4.9, "upper_mark_eV": -0.4}}, "shares_within_0.3_eV_of_the_valence_band_top_percent": {"F 2p": 64, "Zn 3d": 35, "the rest": 1}, "shares_within_0.3_eV_of_the_conduction_band_bottom_percent": {"Ge 4s": 31, "F 2p": 12, "Ge 4p": 1, "the rest": 57}, "shares_of_the_highest_filled_state_percent": {"F 2p": 76, "Zn 3d": 23, "the rest": 1}, "shares_of_the_lowest_empty_state_percent": {"Ge 4s": 31, "F 2p": 10, "the rest": 59}}, "ground_state": {"method": "r²SCAN", "program": "our DFT code", "energy_above_hull_meV_per_atom": 10, "magnetic_order": "none"}, "notes_on_the_results": {"notes": ["The rest of the states lies in shells that aren't named, such as most elements' outer s, or in no orbital, as between the atoms. At the conduction-band bottom it is so large that the named shells are a poor description. Most metals' empty p shells aren't projected on, so their neighbours' counts and shares take in part of that weight.", "The remaining notes are on the crystal's structure and ground state.", "The crystal lies 10 meV per atom above another structure of this formula, one built by analogy with a form of ZnSnF₆, in space group R-3."]}, "run_times": {"this_property": ["Our DFT code, r²SCAN single point with density of states (16 atoms, 108 k-points, 1,014-point k-mesh for the density of states): 15 s on 16 vCPUs (AMD EPYC)."]}}